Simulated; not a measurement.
{"formula": "PbC2O4·2H2O", "space_group": "Pnma", "property": "band gap under pressure", "method": {"name": "r²SCAN+rVV10, from cells of slightly less and more volume with the shape and atoms relaxed, at 0 K", "program": "dft", "known_error": "In our tests of r²SCAN on nine mostly stiff crystals without moments, the gap's dE/d ln V was on average 1.0 eV from the measured one and its dE/dP 7 meV per GPa, though a soft crystal's error per GPa can be many times that."}, "notes": ["The slopes leave out spin–orbit coupling, which can change them.", "The remaining notes are on the crystal's structure and ground state.", "The gap in r²SCAN+rVV10 is typically 20 to 30% too narrow, by our tests."], "caution": "Some of these results are doubtful; see the notes after them.", "structure": {"cell": {"a": 9.454, "b": 7.719, "c": 7.426}, "sites": [["Pb", "4c", 0.099, 0.25, 0.0443], ["H", "8d", 0.1034, 0.6515, 0.672], ["H", "8d", 0.1645, 0.1494, 0.4564], ["C", "8d", 0.1304, 0.6493, 0.2744], ["O", "4c", 0.1154, 0.25, 0.5052], ["O", "4c", 0.3627, 0.25, 0.2405], ["O", "8d", 0.0486, 0.5746, 0.1655], ["O", "8d", 0.2105, 0.5737, 0.3833]], "relaxed_in": "r²SCAN+rVV10", "starting_structure": "a calculated one from the Materials Project"}, "values": {"gap_slope_with_pressure_meV_per_GPa": -120, "gap_slope_with_log_volume_eV": 3.72, "least_direct_gap_slope_with_log_volume_eV": 3.12, "hydrostatic_bulk_modulus_GPa": 31.1}, "ground_state": {"method": "r²SCAN+rVV10", "program": "dft", "energy_above_hull_meV_per_atom": 55, "band_gap_eV": 3.28, "band_gap_with_spin_orbit_eV": 3.23, "magnetic_order": "none"}, "notes_on_the_results": {"notes": ["With 2% less and more volume (steps of 0.02 in ln V), and the shape and atoms relaxed, the pressure changes by +0.63 and −0.62 GPa, which is a bulk modulus of 31.1 GPa. Each 1% of volume changes a by −0.36%, b by 0.18% and c by 1.17%.", "The r²SCAN+rVV10 gap changes by −76 meV when squeezed and by +73 meV when stretched, so dE/d ln V is 3.72 eV and dE/dP is −119.5 meV per GPa.", "The least direct gap changes by −65 meV when squeezed and by +60 meV when stretched, so its dE/d ln V is 3.12 eV and its dE/dP is −100.4 meV per GPa.", "A small strain leads to a lower energy, so the structure may be unstable, and these results are for it with its symmetry kept."]}, "run_times": {"this_property": ["r²SCAN+rVV10 relaxation in a fixed cell, 8 runs (52 atoms, 72 k-points): from 16 s (1 step) to 49 s (8 steps) on 16 vCPUs (AMD EPYC), summing to 4.6 min.", "r²SCAN+rVV10 single point with band energies, 3 runs (52 atoms, bands at 35 k-points): from 15 s to 16 s (both of those: 3×3×3 k-mesh) on 16 vCPUs (AMD EPYC), summing to 47 s.", "Together these used 86 vCPU-minutes."]}}